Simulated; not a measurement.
{"material": "amorphous Ga₂₄Se₇₆", "nominal_atomic_percent": {"Ga": 24.0, "Se": 76.0}, "how_its_cells_were_made": "A learned potential (a NEP) cooled 6 melts of about 100 atoms (starting temperature 1200 K) at 0.7 K/ps, under 0.3 GPa, and another, PET-MAD, annealed them. VASP, in r²SCAN+rVV10 without spin, then relaxed each glass's atoms and volume at 0 K. The melts were cooled under a load, which was chosen to bring six trial glasses near their measured densities. So fast a quench leaves more disorder than a real glass has, and the composition may really crystallise or unmix.", "cell": "Number 1 of 6. One cell's values scatter about the glass's.", "atoms_in_the_cell": {"Ga": 24, "Se": 76}, "structure": {"method": "A learned potential's quench, last relaxed in r²SCAN+rVV10 by our DFT code.", "cubic_cell_side_angstrom": 14.243, "positions_angstrom": {"Ga": [[7.01, 13.01, 13.97], [13.88, 8.17, 3.96], [1.82, 11.14, 4.84], [6.82, 13.68, 5.6], [9.38, 7.3, 11.11], [10.26, 8.08, 3.31], [8.5, 2.21, 8.55], [7.96, 5.84, 8.42], [1.36, 5.15, 2.86], [13.78, 10.55, 12.74], [4.64, 11.68, 10.64], [6.74, 8.57, 10.48], [13.84, 11.16, 1.65], [13.55, 5.48, 5.9], [0.86, 4.05, 9.24], [12.39, 2.03, 7.84], [12.13, 4.97, 2.27], [11.46, 5.2, 9.05], [3.7, 13.0, 7.37], [6.8, 11.51, 2.92], [6.7, 8.18, 2.42], [6.6, 0.03, 8.99], [3.55, 0.15, 4.14], [8.77, 5.44, 3.29]], "Se": [[6.83, 9.2, 8.09], [8.7, 7.21, 1.55], [0.64, 9.54, 0.27], [3.8, 9.22, 7.36], [8.67, 13.52, 12.26], [12.22, 0.26, 6.25], [9.26, 10.38, 5.86], [11.52, 11.21, 13.06], [10.97, 1.46, 4.62], [1.57, 9.78, 6.84], [3.36, 7.99, 9.31], [4.5, 9.29, 11.24], [8.55, 9.4, 11.74], [6.94, 1.95, 10.33], [8.4, 0.01, 7.35], [5.15, 8.37, 0.61], [4.33, 4.64, 12.7], [4.49, 12.62, 2.68], [3.17, 10.67, 2.97], [6.54, 1.99, 13.63], [6.59, 7.18, 6.95], [1.42, 12.59, 12.58], [11.6, 0.21, 2.77], [11.45, 11.45, 1.15], [3.12, 3.7, 3.7], [11.34, 11.13, 6.78], [9.95, 0.81, 13.49], [7.24, 10.85, 0.68], [7.17, 6.11, 10.71], [9.6, 6.72, 5.14], [6.62, 4.4, 3.59], [5.46, 11.88, 6.3], [6.58, 9.59, 4.28], [6.88, 0.61, 1.34], [3.17, 5.86, 7.7], [0.97, 5.17, 0.49], [13.78, 10.67, 4.03], [10.19, 10.43, 3.68], [5.59, 4.25, 0.46], [3.36, 2.61, 12.14], [11.71, 4.16, 6.9], [3.07, 12.98, 14.16], [13.13, 4.08, 0.3], [10.07, 7.13, 8.73], [4.2, 6.26, 1.3], [10.67, 1.64, 9.54], [8.12, 3.94, 7.05], [5.27, 6.26, 3.54], [10.13, 3.71, 2.46], [10.9, 3.69, 10.82], [1.92, 13.45, 5.67], [11.91, 9.77, 10.04], [1.84, 7.29, 3.82], [1.14, 2.22, 13.16], [1.36, 4.5, 6.86], [13.98, 0.32, 3.1], [13.67, 4.1, 3.93], [11.0, 6.08, 12.47], [2.76, 12.48, 9.45], [10.86, 11.6, 9.01], [0.69, 0.55, 11.66], [14.16, 10.38, 10.4], [13.07, 6.94, 11.82], [4.53, 1.06, 7.71], [5.28, 1.4, 5.47], [4.91, 13.23, 12.59], [0.27, 13.47, 1.11], [8.74, 2.81, 13.31], [6.82, 12.08, 9.86], [8.08, 13.38, 3.64], [2.68, 1.71, 2.53], [0.2, 1.82, 8.99], [12.33, 7.43, 2.17], [12.93, 7.71, 6.12], [13.7, 6.13, 9.61], [3.19, 4.42, 9.73]]}}, "density": {"method": "The volume that VASP's r²SCAN+rVV10 gave after the learned potential's quench.", "known_error": "It was about 4% under the measured density in 32 chalcogenide glasses and films.", "g_per_cm3": 4.41}, "thermal_conductivity": {"method": "Calculated by the harmonic theory of Allen and Feldman, in r²SCAN+rVV10 without spin, by our plane-wave PAW DFT code. That relaxed the cell's atoms again at its volume, to 0.003 eV/Å, and found its force constants by perturbation theory, at 420 eV and Γ. They were interpolated to 4×4×4 wavevectors. The long-ranged forces of the Born charges are left out in this cell, where the filled and empty levels at that k-point, which may be a defect's, lie within 0.5 eV, and the levels there are smeared by 0.05 eV. A mode's diffusivity sums its couplings to the others by the heat flux, and we gave that sum's delta function a Gaussian's standard deviation of 0.39 meV, which is four spacings of the lower half of the modes. The modes have Bose–Einstein statistics, and the structure is frozen at every temperature. Anharmonicity, the long free paths of sound waves, any electrons' heat and a film's interfaces are left out.", "known_error": "It usually reads low, and it failed its check on changes. For about 35 chalcogenide glasses and films at room temperature, it gave a median of about 0.75 of the measured value, and 0.6 to 1.15 for eight in ten. Most bulk selenides read about 0.7, as did Ge₂Sb₂Te₅, the best-measured film, while one laboratory's films and two Te-rich glasses mostly read high. It followed the changes among bulk Ge–Ga–Se glasses, but among like tellurides it did worse than assuming none. Other temperatures are unchecked, and many such glasses soften or crystallise below 600 K.", "at_300_k_w_per_m_k": 0.152, "along_x_y_and_z_at_300_k_w_per_m_k": [0.149, 0.158, 0.149], "by_temperature_w_per_m_k": {"100 K": 0.137, "150 K": 0.145, "200 K": 0.149, "250 K": 0.151, "300 K": 0.152, "400 K": 0.153, "500 K": 0.153, "600 K": 0.154}}, "run_times": ["r²SCAN+rVV10 relaxation, perturbation theory and Allen–Feldman sums in our DFT code (100 atoms): 3,396 s on 16 vCPUs (AMD EPYC)."]}